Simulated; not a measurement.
{"formula": "In3PS3", "space_group": "Pmn2_1", "property": "spin–orbit splittings at the band edges", "method": {"name": "r²SCAN with spin–orbit coupling", "program": "dft", "known_error": "In our tests on 11 semiconductors with no atom heavier than tellurium, r²SCAN's split-off energies were typically 5% under the measured ones (in Carrier and Wei, arXiv:cond-mat/0403409), while its gaps are usually too narrow, and its spin splittings have had only one test against measurement (Sakano et al., arXiv:1205.3005)."}, "notes": ["The bands, and so the gap, were made self-consistent with spin–orbit coupling, with no atom moved.", "The remaining notes are on the crystal's structure and ground state.", "The gap in r²SCAN+rVV10 is typically 20 to 30% too narrow, by our tests."], "values": {"r²SCAN_gap_without_the_coupling_eV": 1.2, "r²SCAN_gap_with_the_coupling_eV": 1.2, "valence_top_at": "Γ", "conduction_bottom_at": "Γ", "valence_spin_splitting_meV": 0, "valence_spin_splitting_coefficient_α_eV_Å": "under 0.05", "conduction_spin_splitting_meV": 0, "conduction_spin_splitting_coefficient_α_eV_Å": "under 0.05"}, "structure": {"cell": {"a": 4.019, "b": 16.034, "c": 5.698}, "sites": [["In", "2a", 0, 0.066, 0], ["In", "2a", 0, 0.5662, 0.013], ["In", "2a", 0, 0.7998, 0.0094], ["P", "2a", 0, 0.9324, 0.764], ["S", "2a", 0, 0.2002, 0.7792], ["S", "2a", 0, 0.4331, 0.7818], ["S", "2a", 0, 0.6824, 0.7483]], "relaxed_in": "r²SCAN+rVV10", "starting_structure": "a calculated one, made by putting other elements into a structure from the Materials Project or the Crystallography Open Database and relaxing it with the learned potential PET-OMat"}, "ground_state": {"method": "r²SCAN+rVV10", "program": "dft", "energy_above_hull_meV_per_atom": 59, "magnetic_order": "none"}, "notes_on_the_results": {"notes": ["Without the coupling, the valence edge at Γ has three levels within 297 meV. With it, the second pair of levels there lies 43 meV lower than the first, and the third 296 meV lower. The closest fit to one threefold level has a split-off energy of under 1 meV. That doesn't count as a value, since unrelated levels can fit so small an energy by chance.", "Without the coupling, the conduction edge isn't a threefold level that lies clear of the other bands, so it gets no split-off energy.", "Spins at the valence edge: the band's two branches lie within 1 meV of each other. Near Γ they have no splitting that is linear in k, or one with a coefficient under 0.05 eV Å. The fit gives about 0.007, which is too small to be resolved here.", "Spins at the conduction edge: the band's two branches lie within 1 meV of each other. Near Γ they have no splitting that is linear in k, or one with a coefficient under 0.05 eV Å. The fit gives about 0.018, which is too small to be resolved here."]}, "run_times": {"this_property": ["r²SCAN single point, 2 runs (14 atoms): 12 s (24 k-points) and 30 s (112 k-points) on 4 vCPUs (AMD EPYC).", "r²SCAN single point with band energies (14 atoms, 24 k-points, bands at 57 k-points): 18 s on 16 vCPUs (AMD EPYC).", "r²SCAN single point with band energies (14 atoms, 24 k-points, bands at 4 k-points): 13 s on 4 vCPUs (AMD EPYC).", "r²SCAN+SOC single point with band energies (14 atoms, 24 k-points, with a search for the band edges over many further k-points): 69 s on 16 vCPUs (AMD EPYC).", "Together these used 27 vCPU-minutes."]}}